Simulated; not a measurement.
{"subject": "Diffusion of Ta along the Σ13 (431)[-111] symmetric tilt boundary of Mo (bcc)", "series": ["Solutes and the host's own atoms diffusing along the Σ13 (431)[-111] symmetric tilt boundary of Mo (bcc), in which the moving element changes", "Diffusion of Ta along grain boundaries of Mo (bcc), in which the boundary changes", "Diffusion of Ta along the Σ13 (431)[-111] symmetric tilt boundary of metals, in which the host changes"], "method": "Plane-wave PAW r²SCAN, at a cutoff of 450 eV, with no spin–orbit coupling, zero-point energy, tunnelling or entropy. The periodic cell has 160 sites and one defect, 10.3 Å from its images. Its size is fixed, as are the atoms at its second boundary, 12.6 Å away. The perfect crystal's cell has 128 sites, and meshes that are about as dense. A learned potential proposed the defect's forms and the hops between them, some of several atoms at once, within about 4.5 Å of the boundary. An optimiser of ours then relaxed on r²SCAN's forces the forms that might be lowest, and the forms and saddles of the lowest routes, aiming at 0.03 eV/Å, on 4 k-points and with a Gaussian smearing of 0.25 eV. Those runs had no spin. It passed by those of the host's hops that the potential, corrected by the case's DFT results, put about 0.3 eV or more under their route's top. For some lesser hop it found only a path that stays under the route's top, and no saddle. Hops in which atoms pass from site to site in a ring round the cell were left out. Each relaxed hop was traced from end to end, in steps that move no atom by more than about 1 Å, so a short one may have no points but its ends and its top. No frequencies were calculated. Each energy is a single point on 24 k-points, with a search for lower electronic states, extrapolated from a smearing of 0.15 eV. There the program solves a few k-points and interpolates to the rest, and the search's trials take a coarser mesh. The other methods are such single points on r²SCAN's deciding structures, on 24 k-points, scaled to their own volume of Mo: PBEsol (300 eV, lengths × 0.9932) and RPBE (300 eV, lengths × 1.008). Lengths, charges and moments are r²SCAN's. A route is a chain of hops that carries Ta on without end, at least partly along the named direction, and its migration barrier is its highest point over that defect's lowest form. A guest and its vacancy or extra atom travel together, within about half the cell's width, so routes on which they part are left out. Each activation energy counts from the lowest state in its own cell, so where the boundary binds the mover it can have a higher one than the crystal and still carry more. An activation energy adds the cost of forming that defect from the lowest state of Ta in the same cell, with the host's atoms taken from or given to the perfect crystal.", "known_errors": "In random cases without a gap, a second search, twice as hard and on another potential, changed the easiest direction's value by 0.03 eV on average (2% of the mean value), and by over 0.1 eV in 4 of 32, and the other direction's by 0.02 eV on average (1% of the mean value), and by over 0.1 eV in 3 of 32. In tests, mostly of metals' grain boundaries, a new search in a cell of about twice the area changed the easiest direction's value by 0.15 eV on average (8% of the mean value), and by over 0.1 eV in 7 of 12, and the other direction's by 0.13 eV on average (6% of the mean value), and by over 0.1 eV in 3 of 11. One ordered boundary or interface at 0 K isn't a real one, which is more disordered and has many routes.", "lab_check": "This sort missed its lab check, of activation energies in metals. Differences between guests in one metal were off by 0.41 eV, or 148% of their measured size. Differences between metals' self-diffusion were off by 0.50 eV, or 54% of their measured size. Most guests' measurements are of the triple product, which includes segregation, and were compared with the route's top over the guest in the perfect crystal. The median of three of our higher-energy boundaries stood for a polycrystal. Each was taken in its easiest direction, though a real polycrystal needs the harder ones too.", "clean_boundary": {"method": "r²SCAN", "crystal": "bcc", "sigma": 13, "disorientation_deg": 27.8, "energy_J_m2": 1.931, "excess_volume_A": 0.25, "work_of_separation_J_m2": 4.53, "roomiest_hole_radius_A": 2.06, "roomiest_hole_radius_in_the_bulk_A": 1.76, "repeat_in_coincidence_cells": 1, "found_by": "A search of 2,399 trials on interatomic potentials, ranked by the learned PET-MAD, varied the grains' slide, the boundary's number of atoms and its repeat, at the crystal's composition. r²SCAN relaxed the lowest candidates, and this is the lowest of those that ended soundly, or the simplest that ties with it."}, "in_the_perfect_crystal": [{"defect": "Ta on a site", "searched": {"PET-MAD": {"starts": 5, "forms": 1}, "r²SCAN": {"forms": 1}}, "forms": [{"form": "A", "Ta": {"neighbours_A": {"Mo": [2.75, 2.75, 2.75, 2.75, 2.75, 2.75, 2.75, 2.75, 3.15, 3.15, 3.15, 3.15, 3.15, 3.16]}, "next_atom_beyond_those_A": 4.46, "Voronoi_volume_A3": 15.9, "from_the_nearest_Mo_site_A": 0.0, "Bader_charge_e": 0.61}, "over_the_lowest_form_eV": {"r²SCAN": 0.0}}], "lowest_form_over_the_lowest_state_of_Ta_here_eV": {"r²SCAN": 0.0, "PBEsol": 0.0, "RPBE": 0.0}}, {"defect": "Ta in place of Mo, with one Mo vacancy", "searched": {"PET-MAD": {"starts": 25, "forms": 6, "paths": 16}, "r²SCAN": {"forms": 5, "paths": 3, "further_tops_looked_at": 1}}, "forms": [{"form": "A", "Ta": {"neighbours_A": {"Mo": [2.75, 2.75, 2.75, 2.75, 2.75, 2.75, 2.76, 2.77, 3.15, 3.15, 3.15, 3.15, 3.16, 3.16]}, "next_atom_beyond_those_A": 4.46, "Voronoi_volume_A3": 16.0, "from_the_nearest_Mo_site_A": 0.0, "Bader_charge_e": 0.61}, "emptiest_Mo_site_before_it_was_emptied": {"neighbours_A": {"Mo": [2.73, 2.73, 2.73, 2.73, 2.73, 2.73, 2.73, 2.73, 3.15, 3.15, 3.15, 3.15, 3.15, 3.15]}, "next_atom_beyond_those_A": 4.46, "Voronoi_volume_A3": 15.6}, "nearest_atom_to_that_site_now_A": 2.7, "Ta_to_that_A": 5.22, "over_the_lowest_form_eV": {"r²SCAN": 0.0}}, {"form": "B", "Ta": {"neighbours_A": {"Mo": [2.75, 2.75, 2.75, 2.75, 2.75, 2.75, 2.76, 2.76, 3.15, 3.15, 3.15, 3.15, 3.16, 3.16]}, "next_atom_beyond_those_A": 4.45, "Voronoi_volume_A3": 15.9, "from_the_nearest_Mo_site_A": 0.01, "Bader_charge_e": 0.62}, "emptiest_Mo_site_before_it_was_emptied": {"neighbours_A": {"Mo": [2.73, 2.73, 2.73, 2.73, 2.73, 2.73, 2.73, 2.73, 3.15, 3.15, 3.15, 3.15, 3.15, 3.15]}, "next_atom_beyond_those_A": 4.46, "Voronoi_volume_A3": 15.6}, "nearest_atom_to_that_site_now_A": 2.7, "Ta_to_that_A": 4.44, "over_the_lowest_form_eV": {"r²SCAN": 0.01}}, {"form": "C", "Ta": {"neighbours_A": {"Mo": [2.75, 2.75, 2.75, 2.75, 2.75, 2.75, 2.76, 2.76, 3.15, 3.15, 3.15, 3.16, 3.16, 3.16]}, "next_atom_beyond_those_A": 4.45, "Voronoi_volume_A3": 16.0, "from_the_nearest_Mo_site_A": 0.01, "Bader_charge_e": 0.61}, "emptiest_Mo_site_before_it_was_emptied": {"neighbours_A": {"Mo": [2.73, 2.73, 2.73, 2.73, 2.73, 2.73, 2.73, 2.73, 3.15, 3.15, 3.15, 3.15, 3.15, 3.15]}, "next_atom_beyond_those_A": 4.46, "Voronoi_volume_A3": 15.6}, "nearest_atom_to_that_site_now_A": 2.68, "Ta_to_that_A": 5.45, "over_the_lowest_form_eV": {"r²SCAN": 0.05}}, {"form": "D", "Ta": {"neighbours_A": {"Mo": [2.73, 2.73, 2.73, 2.76, 2.77, 2.77, 2.82, 3.1, 3.1, 3.1, 3.19, 3.19, 3.19]}, "next_atom_beyond_those_A": 4.37, "Voronoi_volume_A3": 17.7, "from_the_nearest_Mo_site_A": 0.08, "Bader_charge_e": 0.65}, "emptiest_Mo_site_before_it_was_emptied": {"neighbours_A": {"Mo": [2.73, 2.73, 2.73, 2.73, 2.73, 2.73, 2.73, 2.73, 3.15, 3.15, 3.15, 3.15, 3.15, 3.15]}, "next_atom_beyond_those_A": 4.46, "Voronoi_volume_A3": 15.6}, "nearest_atom_to_that_site_now_A": 2.65, "Ta_to_that_A": 2.65, "over_the_lowest_form_eV": {"r²SCAN": 0.06}}], "lowest_form_over_the_lowest_state_of_Ta_here_eV": {"r²SCAN": 3.06, "PBEsol": 2.98, "RPBE": 2.76}, "main_hops": [{"hop": 1, "between_forms": ["D", "D"], "atoms_that_move_A": [["Ta", 2.56]], "Ta_at_the_top": {"neighbours_A": {"Mo": [2.7, 2.7, 2.7, 2.7, 2.7, 2.7]}, "next_atom_beyond_those_A": 3.39, "Voronoi_volume_A3": 19.8, "Bader_charge_e": 0.66}, "top_over_its_two_ends_eV": {"r²SCAN": [1.34, 1.34]}, "top_over_the_lowest_form_eV": {"r²SCAN": 1.4}}, {"hop": 2, "between_forms": ["B", "D"], "atoms_that_move_A": [["Mo", 2.68]], "Mo_at_the_top": {"neighbours_A": {"Mo": [2.65, 2.66, 2.66, 2.7, 2.71, 2.71]}, "next_atom_beyond_those_A": 3.19, "Voronoi_volume_A3": 19.3, "Bader_charge_e": 0.11}, "top_over_its_two_ends_eV": {"r²SCAN": [1.41, 1.37]}, "top_over_the_lowest_form_eV": {"r²SCAN": 1.42}}], "lowest_route_in_any_direction": {"hops_in_a_repeat": 7, "repeat_A": 2.74, "highest_hop": 2, "migration_barrier_eV": {"r²SCAN": 1.42, "PBEsol": 1.32, "RPBE": 1.26}}}, {"defect": "Ta as an interstitial, or on a site beside an interstitial Mo atom", "not_calculated": "The learned potential put this defect's forms, and any routes that it found, over 1 eV above another's."}], "at_the_boundary": [{"defect": "Ta on a site", "searched": {"PET-MAD": {"starts": 23, "forms": 7}, "r²SCAN": {"forms": 2}}, "forms": [{"form": "A", "Ta": {"height_A": 0.78, "neighbours_A": {"Mo": [2.73, 2.75, 2.78, 2.88, 2.9, 2.91, 2.96, 2.96, 3.18, 3.2, 3.26, 3.29, 3.38, 3.41]}, "next_atom_beyond_those_A": 3.5, "Voronoi_volume_A3": 18.2, "from_the_nearest_Mo_site_A": 0.13, "Bader_charge_e": 0.72}, "over_the_lowest_form_eV": {"r²SCAN": 0.0}}], "lowest_form_over_the_lowest_state_of_Ta_here_eV": {"r²SCAN": 0.0, "PBEsol": 0.0, "RPBE": 0.0}}, {"defect": "Ta in place of Mo, with one Mo vacancy", "searched": {"PET-MAD": {"starts": 281, "forms": 264, "paths": 291}, "r²SCAN": {"forms": 32, "paths": 18, "further_tops_looked_at": 11}}, "forms": [{"form": "A", "Ta": {"height_A": 0.76, "neighbours_A": {"Mo": [2.76, 2.77, 2.8, 2.86, 2.99, 3.0, 3.01, 3.1, 3.12, 3.18, 3.26, 3.33, 3.41, 3.46]}, "next_atom_beyond_those_A": 3.92, "Voronoi_volume_A3": 19.5, "from_the_nearest_Mo_site_A": 0.18, "Bader_charge_e": 0.71}, "emptiest_Mo_site_before_it_was_emptied": {"height_A": 0.62, "neighbours_A": {"Mo": [2.49, 2.53, 2.67, 2.68, 2.73, 2.73, 2.86, 2.99, 3.01, 3.09, 3.14, 3.23]}, "next_atom_beyond_those_A": 4.17, "Voronoi_volume_A3": 15.5}, "nearest_atom_to_that_site_now_A": 2.23, "Ta_to_that_A": 2.54, "over_the_lowest_form_eV": {"r²SCAN": 0.0}}, {"form": "B", "Ta": {"height_A": 0.72, "neighbours_A": {"Mo": [2.74, 2.74, 2.77, 2.9, 2.92, 2.93, 3.0, 3.0, 3.1, 3.16, 3.27, 3.3, 3.3]}, "next_atom_beyond_those_A": 3.45, "Voronoi_volume_A3": 18.1, "from_the_nearest_Mo_site_A": 0.22, "Bader_charge_e": 0.73}, "emptiest_Mo_site_before_it_was_emptied": {"height_A": 0.62, "neighbours_A": {"Mo": [2.49, 2.53, 2.67, 2.68, 2.73, 2.73, 2.86, 2.99, 3.01, 3.09, 3.14, 3.23]}, "next_atom_beyond_those_A": 4.17, "Voronoi_volume_A3": 15.5}, "nearest_atom_to_that_site_now_A": 2.17, "Ta_to_that_A": 4.79, "over_the_lowest_form_eV": {"r²SCAN": 0.05}}, {"form": "C", "Ta": {"height_A": 0.73, "neighbours_A": {"Mo": [2.74, 2.76, 2.79, 2.89, 2.89, 2.94, 2.98, 2.98, 3.13, 3.18, 3.29, 3.3, 3.31, 3.42]}, "next_atom_beyond_those_A": 3.48, "Voronoi_volume_A3": 18.2, "from_the_nearest_Mo_site_A": 0.2, "Bader_charge_e": 0.72}, "emptiest_Mo_site_before_it_was_emptied": {"height_A": 0.62, "neighbours_A": {"Mo": [2.49, 2.53, 2.67, 2.68, 2.73, 2.73, 2.86, 2.99, 3.01, 3.09, 3.14, 3.23]}, "next_atom_beyond_those_A": 4.17, "Voronoi_volume_A3": 15.5}, "nearest_atom_to_that_site_now_A": 2.18, "Ta_to_that_A": 4.84, "over_the_lowest_form_eV": {"r²SCAN": 0.07}}, {"form": "D", "Ta": {"height_A": 2.02, "neighbours_A": {"Mo": [2.7, 2.73, 2.75, 2.83, 2.88, 2.91, 2.96, 2.98, 3.09, 3.12, 3.29, 3.34, 3.45]}, "next_atom_beyond_those_A": 3.87, "Voronoi_volume_A3": 18.7, "from_the_nearest_Mo_site_A": 0.39, "Bader_charge_e": 0.65}, "emptiest_Mo_site_before_it_was_emptied": {"height_A": 0.62, "neighbours_A": {"Mo": [2.49, 2.53, 2.67, 2.68, 2.73, 2.73, 2.86, 2.99, 3.01, 3.09, 3.14, 3.23]}, "next_atom_beyond_those_A": 4.17, "Voronoi_volume_A3": 15.5}, "nearest_atom_to_that_site_now_A": 2.17, "Ta_to_that_A": 2.17, "over_the_lowest_form_eV": {"r²SCAN": 0.23}}, {"form": "E", "Ta": {"height_A": 0.55, "neighbours_A": {"Mo": [2.48, 2.59, 2.67, 2.73, 2.81, 2.87, 2.98, 2.99, 3.08, 3.14, 3.22]}, "next_atom_beyond_those_A": 3.71, "Voronoi_volume_A3": 17.1, "from_the_nearest_Mo_site_A": 0.19, "Bader_charge_e": 0.37}, "emptiest_Mo_site_before_it_was_emptied": {"height_A": 0.62, "neighbours_A": {"Mo": [2.49, 2.53, 2.67, 2.68, 2.73, 2.73, 2.86, 2.99, 3.01, 3.09, 3.14, 3.23]}, "next_atom_beyond_those_A": 4.17, "Voronoi_volume_A3": 15.5}, "nearest_atom_to_that_site_now_A": 2.17, "Ta_to_that_A": 2.57, "over_the_lowest_form_eV": {"r²SCAN": 0.79}}, {"form": "F", "Ta": {"height_A": 0.64, "neighbours_A": {"Mo": [2.53, 2.54, 2.7, 2.74, 2.85, 2.87, 2.92, 2.99, 3.08]}, "next_atom_beyond_those_A": 3.21, "Voronoi_volume_A3": 17.4, "from_the_nearest_Mo_site_A": 0.17, "Bader_charge_e": 0.37}, "emptiest_Mo_site_before_it_was_emptied": {"height_A": 0.62, "neighbours_A": {"Mo": [2.49, 2.53, 2.67, 2.68, 2.73, 2.73, 2.86, 2.99, 3.01, 3.09, 3.14, 3.23]}, "next_atom_beyond_those_A": 4.17, "Voronoi_volume_A3": 15.5}, "nearest_atom_to_that_site_now_A": 2.23, "Ta_to_that_A": 2.58, "over_the_lowest_form_eV": {"r²SCAN": 0.81}}, {"form": "G", "Ta": {"height_A": 0.61, "neighbours_A": {"Mo": [2.55, 2.61, 2.67, 2.7, 2.74, 2.75, 2.81, 2.99, 3.01, 3.09, 3.1, 3.18]}, "next_atom_beyond_those_A": 4.19, "Voronoi_volume_A3": 15.7, "from_the_nearest_Mo_site_A": 0.02, "Bader_charge_e": 0.39}, "emptiest_Mo_site_before_it_was_emptied": {"height_A": 1.72, "neighbours_A": {"Mo": [2.49, 2.66, 2.69, 2.73, 2.73, 2.73, 2.87, 3.01, 3.09, 3.14, 3.17]}, "next_atom_beyond_those_A": 3.35, "Voronoi_volume_A3": 16.4}, "nearest_atom_to_that_site_now_A": 2.05, "Ta_to_that_A": 5.17, "over_the_lowest_form_eV": {"r²SCAN": 0.99}}, {"form": "H", "Ta": {"height_A": 0.61, "neighbours_A": {"Mo": [2.56, 2.6, 2.67, 2.75, 2.75, 2.75, 2.77, 2.99, 3.01, 3.08, 3.12, 3.18]}, "next_atom_beyond_those_A": 4.23, "Voronoi_volume_A3": 15.8, "from_the_nearest_Mo_site_A": 0.06, "Bader_charge_e": 0.38}, "emptiest_Mo_site_before_it_was_emptied": {"height_A": 1.72, "neighbours_A": {"Mo": [2.49, 2.66, 2.69, 2.73, 2.73, 2.73, 2.87, 3.01, 3.09, 3.14, 3.17]}, "next_atom_beyond_those_A": 3.35, "Voronoi_volume_A3": 16.4}, "nearest_atom_to_that_site_now_A": 2.08, "Ta_to_that_A": 4.2, "over_the_lowest_form_eV": {"r²SCAN": 1.02}}, {"form": "I", "Ta": {"height_A": 0.62, "neighbours_A": {"Mo": [2.55, 2.58, 2.67, 2.72, 2.74, 2.76, 2.78, 2.98, 3.02, 3.07, 3.11, 3.16]}, "next_atom_beyond_those_A": 4.19, "Voronoi_volume_A3": 15.7, "from_the_nearest_Mo_site_A": 0.07, "Bader_charge_e": 0.39}, "emptiest_Mo_site_before_it_was_emptied": {"height_A": 1.72, "neighbours_A": {"Mo": [2.49, 2.66, 2.69, 2.73, 2.73, 2.73, 2.87, 3.01, 3.09, 3.14, 3.17]}, "next_atom_beyond_those_A": 3.35, "Voronoi_volume_A3": 16.4}, "nearest_atom_to_that_site_now_A": 2.09, "Ta_to_that_A": 5.48, "over_the_lowest_form_eV": {"r²SCAN": 1.05}}], "lowest_form_over_the_lowest_state_of_Ta_here_eV": {"r²SCAN": 1.7, "PBEsol": 1.65, "RPBE": 1.56}, "main_hops": [{"hop": 1, "between_forms": ["D", "H"], "atoms_that_move_A": [["Mo", 2.58], ["Ta", 2.12]], "Ta_at_the_top": {"height_A": 0.7, "neighbours_A": {"Mo": [2.6, 2.67, 2.71, 2.73, 2.76, 2.77, 2.8, 2.95, 3.01, 3.04, 3.16, 3.21]}, "next_atom_beyond_those_A": 4.12, "Voronoi_volume_A3": 16.1, "Bader_charge_e": 0.43}, "top_over_its_two_ends_eV": {"r²SCAN": [1.31, 0.53]}, "top_over_the_lowest_form_eV": {"r²SCAN": 1.55}}, {"hop": 2, "between_forms": ["E", "F"], "atoms_that_move_A": [["Ta", 2.42]], "Ta_at_the_top": {"height_A": 0.58, "neighbours_A": {"Mo": [2.55, 2.6, 2.61, 2.71, 2.72, 2.82, 3.08, 3.2]}, "next_atom_beyond_those_A": 3.41, "Voronoi_volume_A3": 18.5, "Bader_charge_e": 0.33}, "top_over_its_two_ends_eV": {"r²SCAN": [0.94, 0.92]}, "top_over_the_lowest_form_eV": {"r²SCAN": 1.72}}, {"hop": 3, "between_forms": ["one that isn't listed", "I"], "atoms_that_move_A": [["Mo", 2.44]], "Mo_at_the_top": {"height_A": 1.61, "neighbours_A": {"Mo": [2.55, 2.56, 2.68, 2.79, 2.87, 3.01, 3.01, 3.15, 3.17]}, "next_atom_beyond_those_A": 3.42, "Voronoi_volume_A3": 19.1, "Bader_charge_e": 0.09}, "top_over_the_lowest_form_eV": {"r²SCAN": 1.74}}, {"hop": 4, "between_forms": ["H", "G"], "atoms_that_move_A": [["Mo", 2.64]], "Mo_at_the_top": {"height_A": 1.73, "neighbours_A": {"Mo": [2.51, 2.58, 2.6, 2.65, 2.65]}, "next_atom_beyond_those_A": 2.94, "Voronoi_volume_A3": 18.5, "Bader_charge_e": -0.02}, "top_over_its_two_ends_eV": {"r²SCAN": [0.76, 0.79]}, "top_over_the_lowest_form_eV": {"r²SCAN": 1.78}}, {"hop": 5, "between_forms": ["E", "one that isn't listed"], "atoms_that_move_A": [["Mo", 2.57]], "Mo_at_the_top": {"height_A": 0.57, "neighbours_A": {"Mo": [2.47, 2.53, 2.6, 2.63, 2.71, 2.76]}, "next_atom_beyond_those_A": 3.05, "Voronoi_volume_A3": 17.7, "Bader_charge_e": -0.16}, "top_over_the_lowest_form_eV": {"r²SCAN": 1.79}}, {"hop": 6, "between_forms": ["G", "I"], "atoms_that_move_A": [["Mo", 2.64]], "Mo_at_the_top": {"height_A": 1.72, "neighbours_A": {"Mo": [2.52, 2.59, 2.6, 2.63, 2.65, 2.92]}, "next_atom_beyond_those_A": 3.23, "Voronoi_volume_A3": 18.5, "Bader_charge_e": -0.02}, "top_over_its_two_ends_eV": {"r²SCAN": [0.81, 0.75]}, "top_over_the_lowest_form_eV": {"r²SCAN": 1.8}}], "lowest_route_along_[-111]": {"hops_in_a_repeat": 5, "repeat_A": {"[-111]": 2.73, "[2-57]": 0.0}, "highest_hop": 2, "migration_barrier_eV": {"r²SCAN": 1.72, "PBEsol": 1.69, "RPBE": 1.63}}, "lowest_route_along_[2-57]": {"hops_in_a_repeat": 40, "repeat_A": {"[-111]": 0.91, "[2-57]": 9.28}, "highest_hop": 6, "migration_barrier_eV": {"r²SCAN": 1.8, "PBEsol": 1.77, "RPBE": 1.7}}}, {"defect": "Ta as an interstitial, or on a site beside an interstitial Mo atom", "searched": {"PET-MAD": {"starts": 188, "forms": 41, "paths": 426}, "r²SCAN": {"forms": 12, "paths": 8, "further_tops_looked_at": 1}}, "forms": [{"form": "A", "Ta": {"height_A": 0.76, "neighbours_A": {"Mo": [2.71, 2.74, 2.8, 2.91, 2.91, 2.93, 3.0, 3.02, 3.19, 3.21, 3.27, 3.28, 3.31, 3.32, 3.46]}, "next_atom_beyond_those_A": 3.82, "Voronoi_volume_A3": 18.3, "from_the_nearest_Mo_site_A": 0.16, "Bader_charge_e": 0.74}, "Mo_atom_farthest_off_a_site": {"height_A": 0.52, "neighbours_A": {"Mo": [2.3, 2.43, 2.44, 2.67, 2.72, 2.72, 2.81, 2.83, 2.88, 3.02]}, "next_atom_beyond_those_A": 3.68, "Voronoi_volume_A3": 14.4, "from_the_nearest_Mo_site_A": 1.58}, "Ta_to_that_A": 5.03, "host_atoms_well_off_their_sites": 1, "over_the_lowest_form_eV": {"r²SCAN": 0.0}}, {"form": "B", "Ta": {"height_A": 0.76, "neighbours_A": {"Mo": [2.71, 2.77, 2.78, 2.86, 2.92, 2.93, 3.0, 3.02, 3.19, 3.2, 3.27, 3.32, 3.38, 3.38, 3.44]}, "next_atom_beyond_those_A": 3.84, "Voronoi_volume_A3": 18.3, "from_the_nearest_Mo_site_A": 0.16, "Bader_charge_e": 0.71}, "Mo_atom_farthest_off_a_site": {"height_A": 0.5, "neighbours_A": {"Mo": [2.3, 2.44, 2.45, 2.65, 2.7, 2.74, 2.81, 2.82, 2.89, 3.01]}, "next_atom_beyond_those_A": 3.67, "Voronoi_volume_A3": 14.4, "from_the_nearest_Mo_site_A": 1.55}, "Ta_to_that_A": 4.25, "host_atoms_well_off_their_sites": 1, "over_the_lowest_form_eV": {"r²SCAN": 0.01}}, {"form": "C", "Ta": {"height_A": 0.78, "neighbours_A": {"Mo": [2.71, 2.75, 2.77, 2.88, 2.89, 2.95, 2.98, 3.01, 3.2, 3.22, 3.26, 3.32, 3.35, 3.39, 3.42]}, "next_atom_beyond_those_A": 3.86, "Voronoi_volume_A3": 18.2, "from_the_nearest_Mo_site_A": 0.14, "Bader_charge_e": 0.71}, "Mo_atom_farthest_off_a_site": {"height_A": 0.48, "neighbours_A": {"Mo": [2.31, 2.43, 2.49, 2.65, 2.65, 2.72, 2.75, 2.8, 2.93, 3.07]}, "next_atom_beyond_those_A": 3.67, "Voronoi_volume_A3": 14.4, "from_the_nearest_Mo_site_A": 1.57}, "Ta_to_that_A": 5.08, "host_atoms_well_off_their_sites": 1, "over_the_lowest_form_eV": {"r²SCAN": 0.04}}, {"form": "D", "Ta": {"height_A": 1.46, "neighbours_A": {"Mo": [2.36, 2.46, 2.68, 2.74, 2.75, 2.88, 2.94, 2.95, 3.01, 3.01]}, "next_atom_beyond_those_A": 3.04, "Voronoi_volume_A3": 15.3, "from_the_nearest_Mo_site_A": 0.66, "Bader_charge_e": 0.46}, "Mo_atom_farthest_off_a_site": {"height_A": 0.63, "neighbours_A": {"Ta": [2.36], "Mo": [2.37, 2.43]}, "next_atom_beyond_those_A": 2.69, "Voronoi_volume_A3": 14.5, "from_the_nearest_Mo_site_A": 1.71}, "Ta_to_that_A": 2.36, "host_atoms_well_off_their_sites": 1, "over_the_lowest_form_eV": {"r²SCAN": 0.87}}, {"form": "E", "Ta": {"height_A": 0.47, "neighbours_A": {"Mo": [2.35, 2.47, 2.52, 2.68, 2.73, 2.76, 2.8, 2.83, 2.92, 3.06]}, "next_atom_beyond_those_A": 3.66, "Voronoi_volume_A3": 15.0, "from_the_nearest_Mo_site_A": 1.55, "Bader_charge_e": 0.31}, "host_atoms_well_off_their_sites": 1, "over_the_lowest_form_eV": {"r²SCAN": 1.14}}, {"form": "F", "Ta": {"height_A": 1.65, "neighbours_A": {"Mo": [2.49, 2.52, 2.62, 2.64, 2.71, 2.83, 2.93]}, "next_atom_beyond_those_A": 3.15, "Voronoi_volume_A3": 16.4, "from_the_nearest_Mo_site_A": 1.43, "Bader_charge_e": 0.51}, "Mo_atom_farthest_off_a_site": {"height_A": 0.99, "neighbours_A": {"Mo": [2.48, 2.56, 2.56, 2.58, 2.8, 2.87, 2.92, 2.92], "Ta": [2.64]}, "next_atom_beyond_those_A": 3.2, "Voronoi_volume_A3": 15.4, "from_the_nearest_Mo_site_A": 1.46}, "Ta_to_that_A": 2.64, "host_atoms_well_off_their_sites": 2, "over_the_lowest_form_eV": {"r²SCAN": 1.31}}, {"form": "G", "Ta": {"height_A": 1.04, "neighbours_A": {"Mo": [2.53, 2.59, 2.62, 2.64, 2.64, 2.82, 2.86, 2.95, 2.95, 3.08, 3.17]}, "next_atom_beyond_those_A": 3.4, "Voronoi_volume_A3": 15.8, "from_the_nearest_Mo_site_A": 1.38, "Bader_charge_e": 0.48}, "Mo_atom_farthest_off_a_site": {"height_A": 1.63, "neighbours_A": {"Mo": [2.4, 2.46, 2.58, 2.7, 2.86, 2.91], "Ta": [2.64]}, "next_atom_beyond_those_A": 3.1, "Voronoi_volume_A3": 16.0, "from_the_nearest_Mo_site_A": 1.46}, "Ta_to_that_A": 2.64, "host_atoms_well_off_their_sites": 2, "over_the_lowest_form_eV": {"r²SCAN": 1.32}}], "lowest_form_over_the_lowest_state_of_Ta_here_eV": {"r²SCAN": 2.16, "PBEsol": 2.11, "RPBE": 2.01}, "main_hops": [{"hop": 1, "between_forms": ["one that isn't listed", "one that isn't listed"], "atoms_that_move_A": [["Mo", 2.57]], "Mo_at_the_top": {"height_A": 0.51, "neighbours_A": {"Mo": [2.33, 2.39, 2.44, 2.48, 2.72, 2.76], "Ta": [2.78]}, "next_atom_beyond_those_A": 3.19, "Voronoi_volume_A3": 15.1, "Bader_charge_e": -0.24}, "top_over_the_lowest_form_eV": {"r²SCAN": 1.51}}, {"hop": 2, "between_forms": ["one that isn't listed", "one that isn't listed"], "atoms_that_move_A": [["Mo", 2.76]], "Mo_at_the_top": {"height_A": 0.53, "neighbours_A": {"Mo": [2.32, 2.39, 2.42, 2.47, 2.7, 2.73, 2.84]}, "next_atom_beyond_those_A": 3.11, "Voronoi_volume_A3": 15.0, "Bader_charge_e": -0.17}, "top_over_the_lowest_form_eV": {"r²SCAN": 1.54}}, {"hop": 3, "between_forms": ["F", "D"], "atoms_that_move_A": [["Mo", 1.36], ["Ta", 1.12]], "Ta_at_the_top": {"height_A": 1.61, "neighbours_A": {"Mo": [2.41, 2.45, 2.63, 2.69, 2.77, 2.83, 2.89, 2.99, 3.01, 3.08]}, "next_atom_beyond_those_A": 3.4, "Voronoi_volume_A3": 15.7, "Bader_charge_e": 0.41}, "top_over_its_two_ends_eV": {"r²SCAN": [0.24, 0.68]}, "top_over_the_lowest_form_eV": {"r²SCAN": 1.55}}, {"hop": 4, "between_forms": ["E", "G"], "atoms_that_move_A": [["Mo", 1.3], ["Mo", 1.11]], "Mo_at_the_top": {"height_A": 1.87, "neighbours_A": {"Mo": [2.37, 2.64, 2.64, 2.66, 2.74, 2.9, 3.04, 3.05], "Ta": [2.53]}, "next_atom_beyond_those_A": 3.36, "Voronoi_volume_A3": 15.7, "Bader_charge_e": -0.2}, "top_over_its_two_ends_eV": {"r²SCAN": [0.5, 0.32]}, "top_over_the_lowest_form_eV": {"r²SCAN": 1.63}}], "lowest_route_along_[-111]": {"hops_in_a_repeat": 26, "repeat_A": {"[-111]": 0.91, "[2-57]": 9.28}, "highest_hop": 4, "migration_barrier_eV": {"r²SCAN": 1.63, "PBEsol": 1.53, "RPBE": 1.53}}, "lowest_route_along_[2-57]": {"hops_in_a_repeat": 26, "repeat_A": {"[-111]": 0.91, "[2-57]": 9.28}, "highest_hop": 4, "migration_barrier_eV": {"r²SCAN": 1.63, "PBEsol": 1.53, "RPBE": 1.53}}}], "result": {"in the perfect crystal": {"carried_in_r²SCAN_by": "Ta in place of Mo, with one Mo vacancy", "activation_energy_eV": {"r²SCAN": 4.49, "PBEsol": 4.29, "RPBE": 4.02}}, "along [-111]": {"carried_in_r²SCAN_by": "Ta in place of Mo, with one Mo vacancy", "activation_energy_eV": {"r²SCAN": 3.43, "PBEsol": 3.35, "RPBE": 3.19}}, "along [2-57]": {"carried_in_r²SCAN_by": "Ta in place of Mo, with one Mo vacancy", "activation_energy_eV": {"r²SCAN": 3.5, "PBEsol": 3.43, "RPBE": 3.25}}, "segregation_energy_eV_negative_if_bound": {"r²SCAN": -0.2, "PBEsol": -0.21, "RPBE": -0.2}, "easiest_top_over_the_lowest_state_in_the_perfect_crystal_eV": {"r²SCAN": 3.22, "PBEsol": 3.13, "RPBE": 2.99}, "easiest_direction_less_the_perfect_crystal_eV": {"r²SCAN": -1.06, "PBEsol": -0.95, "RPBE": -0.83}, "agreement": "The methods agree on the sign. In r²SCAN, PBEsol and RPBE the activation energy is lower along the boundary. They span 0.23 eV, or 22% of the largest.", "with_the_segregation_energy_counted": {"about": "That difference plus the segregation energy is the change in the activation energy of the flux of Ta, while it's dilute and in equilibrium with the perfect crystal. A strongly bound one soon fills its sites, and then gains less.", "easiest_direction_less_the_perfect_crystal_eV": {"r²SCAN": -1.26, "PBEsol": -1.16, "RPBE": -1.03}, "agreement": "The methods agree on the sign. In r²SCAN, PBEsol and RPBE that flux has a lower activation energy along the boundary. They span 0.23 eV, or 18% of the largest."}, "log10_rates": {"about": "The common logarithm of (kT/h) exp(−E/kT), per second, with that activation energy as E. The prefactor is assumed, and entropies and correlation are left out, so it may be off by a few powers of ten.", "at_100_C": {"easiest direction": {"r²SCAN": -33.4, "PBEsol": -32.4, "RPBE": -30.2, "spread": 3.2}, "perfect crystal": {"r²SCAN": -47.8, "PBEsol": -45.1, "RPBE": -41.4, "spread": 6.4}}, "at_400_C": {"easiest direction": {"r²SCAN": -12.5, "PBEsol": -11.9, "RPBE": -10.7, "spread": 1.8}, "perfect crystal": {"r²SCAN": -20.5, "PBEsol": -19.0, "RPBE": -17.0, "spread": 3.5}}}}, "structures": {"of": "Ta in place of Mo, with one Mo vacancy, at the boundary, relaxed in r²SCAN", "cell_A": [[10.9146, 0.0, 0.0], [-4.5478, 9.2756, 0.0], [0.0, 0.0, 25.2111]], "boundary_at_z_A": 12.61, "symbols": "Mo Mo Mo Mo Mo Mo Mo Mo Mo Mo Mo Mo Mo Mo Mo Mo Mo Mo Mo Mo Mo Mo Mo Mo Mo Mo Mo Mo Mo Mo Mo Mo Mo Mo Mo Mo Mo Mo Mo Mo Mo Mo Mo Mo Mo Mo Mo Mo Mo Mo Mo Mo Mo Mo Mo Mo Mo Mo Mo Mo Mo Mo Mo Mo Mo Mo Mo Mo Mo Mo Mo Mo Mo Mo Mo Mo Mo Mo Mo Mo Mo Mo Mo Mo Mo Mo Mo Mo Mo Mo Mo Mo Mo Mo Mo Mo Mo Mo Mo Mo Mo Mo Mo Mo Mo Mo Mo Mo Mo Mo Mo Mo Mo Mo Mo Mo Mo Mo Mo Mo Mo Mo Mo Mo Mo Mo Mo Mo Mo Mo Mo Mo Mo Mo Mo Mo Mo Mo Mo Mo Mo Mo Mo Mo Mo Mo Mo Mo Mo Mo Mo Mo Mo Mo Mo Mo Mo Mo Ta", "lowest_form_A": [[1.45, 1.66, 0.62], [0.68, 4.21, 0.9], [2.59, 6.84, 1.72], [2.14, 2.2, 23.5], [1.14, 8.85, 24.31], [1.9, 6.3, 24.59], [4.18, 1.66, 0.62], [3.41, 4.21, 0.9], [5.32, 6.84, 1.72], [4.87, 2.2, 23.5], [3.86, 8.85, 24.31], [4.63, 6.3, 24.59], [6.9, 1.66, 0.62], [6.14, 4.21, 0.9], [8.05, 6.84, 1.72], [7.6, 2.2, 23.5], [6.59, 8.85, 24.31], [7.36, 6.3, 24.59], [9.63, 1.66, 0.62], [8.87, 4.21, 0.9], [10.78, 6.84, 1.72], [10.32, 2.2, 23.5], [9.32, 8.85, 24.31], [10.09, 6.3, 24.59], [1.56, 9.24, 2.34], [2.45, 2.52, 2.96], [1.59, 4.97, 3.47], [3.39, 7.47, 4.17], [1.56, 0.7, 4.79], [0.64, 3.21, 5.4], [2.48, 5.68, 6.0], [1.55, 8.2, 6.66], [2.48, 1.41, 7.25], [1.55, 3.91, 7.88], [0.65, 6.41, 8.48], [2.45, 8.91, 9.16], [0.67, 2.08, 9.7], [2.39, 4.56, 10.5], [1.46, 7.02, 10.93], [2.2, 7.66, 13.22], [3.03, 5.14, 13.25], [1.17, 2.52, 14.1], [2.08, 0.07, 14.9], [1.21, 6.74, 15.5], [2.06, 4.3, 15.98], [0.27, 1.82, 16.71], [2.08, 8.57, 17.36], [2.99, 6.07, 17.95], [1.15, 3.58, 18.54], [2.08, 1.07, 19.22], [1.14, 7.86, 19.82], [2.06, 5.35, 20.42], [2.97, 2.85, 21.04], [1.17, 0.34, 21.74], [2.93, 7.16, 22.26], [1.12, 4.61, 22.87], [4.28, 9.24, 2.34], [5.18, 2.52, 2.95], [4.32, 4.97, 3.47], [6.12, 7.47, 4.17], [4.29, 0.7, 4.79], [3.36, 3.2, 5.4], [5.2, 5.69, 6.0], [4.28, 8.2, 6.65], [5.2, 1.42, 7.27], [4.26, 3.92, 7.89], [3.35, 6.39, 8.5], [5.16, 8.9, 9.15], [3.36, 2.14, 9.73], [5.18, 4.65, 10.33], [4.18, 7.03, 10.92], [5.22, 0.42, 11.7], [4.37, 2.97, 12.03], [4.93, 7.64, 13.23], [5.74, 5.08, 13.49], [3.81, 2.44, 14.33], [4.82, 0.03, 14.92], [3.93, 6.77, 15.52], [4.78, 4.32, 16.03], [2.98, 1.81, 16.73], [4.82, 8.59, 17.36], [5.73, 6.07, 17.96], [3.87, 3.58, 18.55], [4.81, 1.07, 19.22], [3.87, 7.86, 19.82], [4.78, 5.35, 20.42], [5.7, 2.85, 21.04], [3.9, 0.34, 21.74], [5.66, 7.16, 22.26], [3.85, 4.61, 22.87], [7.01, 9.24, 2.34], [7.91, 2.52, 2.95], [7.05, 4.97, 3.47], [8.85, 7.48, 4.17], [7.01, 0.7, 4.79], [6.08, 3.21, 5.4], [7.94, 5.69, 5.98], [7.0, 8.2, 6.66], [7.93, 1.41, 7.25], [7.0, 3.92, 7.86], [6.08, 6.41, 8.48], [7.9, 8.92, 9.14], [6.13, 2.12, 9.7], [7.94, 4.66, 10.3], [6.92, 7.07, 10.91], [7.92, 0.41, 11.69], [7.19, 2.96, 11.99], [7.66, 7.61, 13.23], [8.45, 5.07, 13.46], [6.54, 2.45, 14.31], [7.56, 0.06, 14.93], [6.66, 6.77, 15.53], [7.52, 4.31, 16.04], [5.72, 1.8, 16.75], [7.54, 8.58, 17.35], [8.47, 6.07, 17.95], [6.61, 3.58, 18.55], [7.54, 1.07, 19.23], [6.6, 7.86, 19.82], [7.52, 5.35, 20.42], [8.43, 2.85, 21.04], [6.62, 0.34, 21.74], [8.39, 7.16, 22.26], [6.58, 4.61, 22.87], [9.74, 9.24, 2.34], [10.64, 2.51, 2.95], [9.78, 4.97, 3.46], [11.58, 7.47, 4.17], [9.75, 0.7, 4.79], [8.82, 3.2, 5.39], [10.67, 5.69, 5.99], [9.74, 8.2, 6.65], [10.67, 1.41, 7.25], [9.73, 3.91, 7.84], [8.82, 6.42, 8.46], [10.62, 8.93, 9.18], [8.85, 2.1, 9.66], [10.64, 4.66, 10.27], [9.64, 7.09, 10.9], [10.61, 0.39, 11.69], [9.99, 2.96, 11.95], [10.37, 7.63, 13.2], [11.24, 5.05, 13.34], [9.3, 2.47, 14.28], [10.31, 0.08, 14.91], [9.4, 6.75, 15.52], [10.26, 4.29, 16.01], [8.45, 1.81, 16.74], [10.27, 8.57, 17.35], [11.19, 6.06, 17.95], [9.34, 3.58, 18.55], [10.27, 1.07, 19.22], [9.32, 7.86, 19.81], [10.25, 5.35, 20.42], [11.15, 2.85, 21.04], [9.36, 0.34, 21.74], [11.12, 7.16, 22.26], [9.3, 4.61, 22.87], [2.45, 0.54, 11.84]], "top_of_the_easiest_route_A": [[1.45, 1.66, 0.62], [0.68, 4.21, 0.9], [2.59, 6.84, 1.72], [2.14, 2.2, 23.5], [1.14, 8.85, 24.31], [1.9, 6.3, 24.59], [4.18, 1.66, 0.62], [3.41, 4.21, 0.9], [5.32, 6.84, 1.72], [4.87, 2.2, 23.5], [3.86, 8.85, 24.31], [4.63, 6.3, 24.59], [6.9, 1.66, 0.62], [6.14, 4.21, 0.9], [8.05, 6.84, 1.72], [7.6, 2.2, 23.5], [6.59, 8.85, 24.31], [7.36, 6.3, 24.59], [9.63, 1.66, 0.62], [8.87, 4.21, 0.9], [10.78, 6.84, 1.72], [10.32, 2.2, 23.5], [9.32, 8.85, 24.31], [10.09, 6.3, 24.59], [1.54, 9.24, 2.34], [2.44, 2.51, 2.95], [1.58, 4.97, 3.46], [3.36, 7.47, 4.17], [1.53, 0.7, 4.78], [0.6, 3.2, 5.39], [2.44, 5.68, 5.99], [1.51, 8.2, 6.66], [2.44, 1.41, 7.24], [1.5, 3.92, 7.86], [0.58, 6.41, 8.48], [2.39, 8.91, 9.17], [0.56, 2.07, 9.56], [2.3, 4.58, 10.45], [1.43, 7.04, 10.93], [2.32, 0.41, 11.7], [2.24, 7.69, 13.22], [3.05, 5.11, 13.23], [1.29, 2.49, 14.33], [2.16, 0.05, 14.93], [1.26, 6.77, 15.51], [2.13, 4.32, 16.04], [0.31, 1.81, 16.74], [2.14, 8.59, 17.36], [3.04, 6.08, 17.96], [1.19, 3.59, 18.55], [2.11, 1.07, 19.23], [1.17, 7.86, 19.82], [2.08, 5.36, 20.42], [2.99, 2.85, 21.04], [1.19, 0.35, 21.74], [2.95, 7.16, 22.26], [1.13, 4.61, 22.88], [4.27, 9.25, 2.34], [5.16, 2.51, 2.95], [4.3, 4.97, 3.46], [6.1, 7.47, 4.16], [4.26, 0.7, 4.79], [3.33, 3.2, 5.4], [5.17, 5.68, 5.99], [4.23, 8.19, 6.65], [5.15, 1.41, 7.28], [4.21, 3.9, 7.89], [3.3, 6.38, 8.49], [5.1, 8.88, 9.13], [3.26, 2.12, 9.75], [5.12, 4.62, 10.35], [4.14, 7.01, 10.91], [5.12, 0.41, 11.69], [4.28, 2.94, 12.04], [4.94, 7.62, 13.24], [5.79, 5.09, 13.42], [3.93, 2.44, 14.39], [4.9, 0.04, 14.95], [3.98, 6.78, 15.52], [4.85, 4.33, 16.04], [3.05, 1.81, 16.77], [4.86, 8.59, 17.35], [5.77, 6.08, 17.95], [3.92, 3.59, 18.56], [4.85, 1.07, 19.24], [3.9, 7.86, 19.82], [4.82, 5.36, 20.42], [5.72, 2.85, 21.04], [3.91, 0.34, 21.75], [5.68, 7.16, 22.26], [3.86, 4.61, 22.87], [7.0, 9.24, 2.33], [7.89, 2.51, 2.95], [7.03, 4.97, 3.46], [8.82, 7.47, 4.16], [6.98, 0.7, 4.79], [6.05, 3.2, 5.4], [7.9, 5.68, 5.98], [6.96, 8.19, 6.64], [7.89, 1.4, 7.26], [6.95, 3.9, 7.86], [6.03, 6.39, 8.47], [7.85, 8.89, 9.13], [6.05, 2.1, 9.71], [7.87, 4.65, 10.29], [6.87, 7.04, 10.9], [7.86, 0.39, 11.68], [7.21, 2.96, 11.96], [7.69, 7.62, 13.21], [8.57, 5.03, 13.34], [6.61, 2.46, 14.29], [7.64, 0.08, 14.93], [6.72, 6.76, 15.51], [7.58, 4.3, 16.0], [5.79, 1.82, 16.76], [7.58, 8.59, 17.35], [8.5, 6.07, 17.95], [6.65, 3.59, 18.55], [7.58, 1.08, 19.23], [6.63, 7.86, 19.81], [7.54, 5.36, 20.42], [8.45, 2.85, 21.04], [6.64, 0.35, 21.75], [8.4, 7.16, 22.26], [6.59, 4.61, 22.88], [9.73, 9.24, 2.34], [10.62, 2.51, 2.95], [9.76, 4.97, 3.46], [11.55, 7.47, 4.17], [9.71, 0.7, 4.78], [8.79, 3.2, 5.39], [10.63, 5.69, 5.98], [9.7, 8.19, 6.65], [10.61, 1.4, 7.22], [9.67, 3.91, 7.83], [8.76, 6.41, 8.46], [10.58, 8.92, 9.17], [8.8, 2.09, 9.72], [10.55, 4.7, 10.28], [9.6, 7.09, 10.91], [10.58, 0.24, 11.64], [10.41, 7.69, 13.2], [11.3, 5.19, 13.41], [9.4, 2.51, 14.17], [10.36, 0.1, 14.88], [9.43, 6.76, 15.52], [10.3, 4.3, 16.0], [8.52, 1.82, 16.71], [10.32, 8.57, 17.37], [11.22, 6.08, 17.95], [9.38, 3.59, 18.54], [10.3, 1.08, 19.22], [9.35, 7.86, 19.82], [10.27, 5.35, 20.42], [11.17, 2.85, 21.04], [9.37, 0.35, 21.74], [11.13, 7.16, 22.26], [9.32, 4.61, 22.87], [0.29, 2.87, 12.02]]}, "run_times": ["search for forms and paths on the learned potential PET-MAD, 19 runs (127 to 161 atoms): 2 to 3,267 s each on 8 vCPUs (AMD EPYC, Intel Xeon).", "search for forms and paths on the learned potential PET-MAD, 2 runs (159 to 161 atoms): 1,346 to 2,517 s each on 16 vCPUs (AMD EPYC, Intel Xeon).", "force constants on the learned potential PET-MAD, from which DFT's optimiser starts, 22 runs (159 to 161 atoms): 32 to 217 s each on 8 vCPUs (AMD EPYC, Intel Xeon).", "r²SCAN relaxations of forms, paths and saddles in the DFT code, 25 runs (159 to 161 atoms): 16 to 227 s each on one H100.", "r²SCAN single point, with a search for lower electronic states, in the DFT code, 34 runs (127 to 161 atoms): 33 to 54 s each on one H100.", "PBEsol stresses of the perfect crystal, for its lattice, in the DFT code (1 atoms): 5 s on 16 vCPUs (AMD EPYC).", "PBEsol single point, with a search for lower electronic states, in the DFT code, 14 runs (127 to 161 atoms): 22 to 39 s each on one H100.", "RPBE stresses of the perfect crystal, for its lattice, in the DFT code (1 atoms): 4 s on 16 vCPUs (AMD EPYC).", "RPBE single point, with a search for lower electronic states, in the DFT code, 14 runs (127 to 161 atoms): 17 to 33 s each on one H100.", "r²SCAN single point, with a search for lower electronic states, in the DFT code (160 atoms): 41 s on one H200.", "PBEsol single point, with a search for lower electronic states, in the DFT code (160 atoms): 30 s on one H200.", "RPBE single point, with a search for lower electronic states, in the DFT code (160 atoms): 20 s on one H200.", "r²SCAN relaxations of forms, paths and saddles in the DFT code, 8 runs (127 to 128 atoms): 218 to 1,618 s each on 8 vCPUs (AMD EPYC, AMD EPYC 9755, Intel Xeon 6975P-C).", "r²SCAN single point, with a search for lower electronic states, in the DFT code (128 atoms): 265 s on 16 vCPUs (AMD EPYC).", "PBEsol single point, with a search for lower electronic states, in the DFT code (128 atoms): 143 s on 16 vCPUs (AMD EPYC).", "RPBE single point, with a search for lower electronic states, in the DFT code (128 atoms): 108 s on 16 vCPUs (AMD EPYC)."]}